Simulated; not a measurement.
{"material": "amorphous SiO₂/largely crystalline HfO₂ with an oxide layer of 50% La and 50% Pr", "family": "dipole layers between amorphous silica and largely crystalline hafnia", "design": {"dopant": "Pr", "codopant": "La", "share": 50}, "added_cations_1e14_per_cm2": {"La": 3.63, "Pr": 3.63}, "method": "Learned potentials made this structure. NEP89 quenched the two films, and PET-MAD relaxed them, and then, with every mass set to 25 u, melted the middle of the stack at 5000 K, held it at 3200 K for 4.5 ps, cooled it to 1400 K in 9 ps and then to 100 K, and relaxed it. r²SCAN in our DFT code at 500 eV (PAW, Γ point, dipole correction) then relaxed it for up to 12 steps, towards 0.12 eV/Å. Atoms tagged 0 stayed where the potentials put them, and those tagged 2 moved as one body. The undoped stacks' and crystalline oxides' values were calculated beforehand in our DFT code, with the same PAW files. A threshold shift is the vacuum step of a blank, which is the same stack with a layer of HfO₂, less this stack's. The learned potential is poor for open 4f shells, so it melted La in place of Pr, and only the DFT relaxation tells the two apart. There Pr is trivalent, with its 4f electrons held in the core, so their levels are left out of the gap.", "check_against_measurements": "This method missed its check: for six elements, differences between mean shifts were 0.32 V off, where 0.25 was allowed and predicting no change gives 0.44. That supports a large change's direction, and not its size. The other quantities are unchecked. No measured shift was compared for Pr.", "limits": "There is no silicon channel, gate metal or fixed charge, and the layer was put at the interface by hand. The potentials have no explicit long-range electrostatics. PET-MAD's energies favour large dipoles more than r²SCAN's do, so it probably exaggerates differences between layers. The slab's free faces can set its gap. The melt's height is fixed by an assumed volume for each oxide, which the added thickness mostly repeats.", "note": "This is one small glass. Its step scatters from glass to glass by 0.6 to 1.2 V, depending on the layer, so only the mean of many is a prediction. A state's shares are as our DFT code divides it among the atoms, and another division would give other shares.", "caution": "Some of these results are doubtful; see the notes after them.", "zero_of_the_shifts": "The blank only adds HfO₂ to HfO₂, which should shift nothing, yet its vacuum step lies 0.26 ± 0.05 V from that of the stack with no layer, for an unknown cause. So the zero of these shifts is unsure by about that much, and those from the blank were mostly more negative than the measured ones.", "threshold_shift_of_all_cells_V": {"mean": -0.665, "standard_error": 0.074, "cells": 126, "mean_from_the_stack_with_no_layer": -0.4}, "r2SCAN": {"vacuum_step_hafnia_less_silica_eV": -1.619, "slab_gap_eV": 4.054, "highest_filled_state_shares": {"O": 0.94, "Si": 0.04, "Hf": 0.0, "La": 0.01, "Pr": 0.02}, "lowest_empty_state_shares": {"O": 0.5, "Si": 0.0, "Hf": 0.46, "La": 0.01, "Pr": 0.03}, "threshold_shift_V": 0.651, "largest_force_left_eV_per_angstrom": 0.045, "dopants": {"La": {"effective_coordination_number": 5.09, "oxygen_bond_angstrom": 2.403, "share_of_its_oxygens_on_Si": 0.63, "share_of_its_oxygens_on_Hf": 0.32}, "Pr": {"effective_coordination_number": 5.68, "oxygen_bond_angstrom": 2.396, "share_of_its_oxygens_on_Si": 0.48, "share_of_its_oxygens_on_Hf": 0.48}}, "Si_O_Si_bridges": 41, "oxygens_on_one_Si": 15, "O_O_bonds": 0}, "structure_from_the_learned_potentials": {"cell_angstrom": [10.5, 10.5, 30.0], "elements": "O O O Si O O Si O O Si Si Si O O Si Si O Si O Si O Si Si Si O O Si O Si O O O Si Si O O Si O O Si O O Si O O O O O O O O O O Si O Si Si O O Si O O O O O O O O Si O O O O Hf Hf O O O O O O O O Hf Hf O O Hf O O O Hf O O O O Hf Hf O O O O Hf O Hf O O O Hf O Hf Hf O O O O O Hf Hf Hf O O O Hf Hf O O Hf O Hf O O O Hf O Hf O O O O Hf O Hf O O O La Pr O La O O La Pr O O O O O La Pr O Pr O", "tags": "01101111001111000100001000001101110101111011110100001100111001111000101021211221222121121211111111222211122221221211122112212211122222112112221111111111111111111111", "positions_angstrom": [[9.99, 1.163, 5.592], [6.975, 0.852, 11.372], [5.052, 9.274, 13.962], [6.334, 0.602, 7.382], [10.007, 8.438, 9.575], [6.272, 4.071, 14.695], [7.091, 3.173, 15.829], [5.152, 9.876, 10.598], [8.33, 4.993, 8.084], [7.31, 4.896, 9.349], [0.068, 1.713, 9.514], [4.233, 8.591, 10.044], [7.699, 8.939, 10.647], [0.091, 3.092, 10.4], [10.016, 8.405, 7.973], [2.273, 7.023, 7.202], [2.165, 5.665, 6.304], [9.458, 8.733, 11.104], [5.89, 4.426, 8.668], [10.462, 2.546, 6.381], [2.137, 4.033, 8.373], [7.879, 7.685, 6.159], [3.22, 3.576, 11.84], [8.198, 4.75, 6.468], [9.816, 9.944, 7.472], [5.176, 10.099, 6.83], [4.969, 8.501, 7.052], [7.59, 0.715, 6.363], [8.601, 0.962, 11.577], [7.009, 6.159, 10.241], [8.616, 7.689, 7.596], [9.169, 10.12, 12.248], [9.318, 3.562, 11.307], [0.859, 5.308, 12.15], [2.608, 6.528, 8.727], [8.023, 3.824, 10.389], [9.007, 10.452, 6.147], [4.367, 3.664, 13.036], [3.459, 4.608, 10.595], [6.706, 10.141, 10.262], [0.649, 8.971, 11.596], [3.49, 7.952, 6.607], [4.814, 4.663, 14.251], [9.076, 7.498, 12.093], [9.174, 1.019, 10.042], [6.486, 9.67, 16.342], [8.546, 9.016, 5.395], [9.815, 4.758, 12.281], [6.987, 0.029, 8.747], [0.841, 7.789, 7.251], [8.214, 6.169, 5.625], [1.482, 3.083, 6.02], [4.358, 7.556, 11.261], [5.772, 8.656, 15.285], [6.249, 7.796, 6.314], [5.566, 3.624, 7.269], [2.332, 5.168, 9.562], [1.789, 2.831, 16.717], [1.208, 0.69, 10.059], [2.477, 4.132, 6.788], [10.492, 2.224, 7.964], [7.605, 1.7, 15.387], [4.851, 6.134, 13.647], [2.73, 9.15, 9.815], [1.115, 6.409, 13.287], [5.664, 2.043, 7.582], [4.088, 3.887, 6.641], [4.992, 8.235, 8.641], [1.816, 9.93, 10.941], [6.736, 4.058, 6.221], [1.132, 5.634, 10.581], [9.41, 3.754, 6.038], [3.613, 0.431, 22.591], [0.72, 2.075, 18.233], [2.2, 5.688, 23.076], [4.61, 7.693, 16.037], [3.854, 1.535, 18.448], [8.821, 2.189, 24.556], [8.823, 9.185, 24.557], [1.588, 6.083, 16.988], [1.085, 0.438, 22.791], [6.336, 3.939, 22.791], [0.763, 9.189, 24.603], [1.196, 5.816, 19.116], [10.117, 0.437, 24.183], [7.688, 1.999, 20.955], [2.316, 5.737, 20.884], [2.201, 9.187, 23.076], [5.392, 3.582, 20.074], [8.822, 5.689, 24.558], [7.824, 3.851, 19.04], [9.221, 3.834, 20.388], [3.081, 4.635, 18.577], [2.259, 9.142, 20.964], [7.715, 5.631, 21.035], [8.016, 0.352, 18.683], [3.8, 7.83, 20.46], [3.568, 4.117, 20.468], [8.864, 7.432, 22.599], [3.571, 9.185, 24.549], [8.865, 0.433, 22.6], [0.762, 2.188, 24.604], [3.789, 2.612, 16.653], [8.251, 9.12, 20.878], [8.244, 0.241, 16.65], [6.337, 0.44, 22.791], [3.611, 3.935, 22.593], [1.083, 3.938, 22.788], [4.864, 7.438, 24.178], [0.022, 7.532, 19.038], [7.453, 9.189, 23.084], [2.199, 2.189, 23.076], [9.873, 1.438, 17.084], [6.01, 2.188, 24.604], [5.592, 5.658, 17.658], [1.509, 0.238, 18.776], [10.224, 1.985, 20.15], [4.864, 0.437, 24.176], [10.117, 3.937, 24.182], [3.732, 6.169, 17.147], [0.193, 4.068, 18.664], [1.086, 7.437, 22.79], [6.338, 7.439, 22.793], [6.43, 5.306, 19.468], [4.864, 3.937, 24.177], [6.011, 5.687, 24.605], [1.835, 4.054, 12.593], [8.893, 0.505, 20.504], [10.198, 5.584, 20.598], [7.451, 2.189, 23.083], [3.569, 2.186, 24.546], [3.571, 5.689, 24.548], [0.764, 5.686, 24.603], [10.116, 7.437, 24.182], [4.596, 9.63, 19.983], [8.952, 7.246, 20.374], [3.613, 7.433, 22.592], [4.87, 6.105, 20.457], [7.708, 6.898, 18.853], [8.862, 3.936, 22.6], [7.452, 5.688, 23.085], [6.011, 9.19, 24.604], [3.007, 0.381, 20.128], [2.607, 2.292, 20.833], [2.96, 7.401, 18.673], [8.943, 2.339, 12.337], [7.674, 6.463, 16.528], [6.113, 1.704, 19.059], [9.439, 9.273, 16.215], [0.293, 4.606, 15.636], [2.782, 10.073, 12.252], [5.927, 2.857, 16.984], [3.088, 7.922, 13.432], [1.064, 8.764, 17.261], [3.837, 4.593, 15.614], [9.721, 6.479, 15.577], [1.607, 8.636, 15.096], [7.023, 7.74, 14.687], [3.332, 2.062, 11.438], [4.598, 0.948, 12.951], [6.619, 7.129, 12.143], [3.98, 1.549, 15.126], [10.03, 8.252, 14.084], [8.334, 4.158, 16.189]]}, "structure_after_r2SCAN": {"cell_angstrom": [10.5, 10.5, 30.0], "elements": "O O O Si O O Si O O Si Si Si O O Si Si O Si O Si O Si Si Si O O Si O Si O O O Si Si O O Si O O Si O O Si O O O O O O O O O O Si O Si Si O O Si O O O O O O O O Si O O O O Hf Hf O O O O O O O O Hf Hf O O Hf O O O Hf O O O O Hf Hf O O O O Hf O Hf O O O Hf O Hf Hf O O O O O Hf Hf Hf O O O Hf Hf O O Hf O Hf O O O Hf O Hf O O O O Hf O Hf O O O La Pr O La O O La Pr O O O O O La Pr O Pr O", "tags": "01101111001111000100001000001101110101111011110100001100111001111000101021211221222121121211111111222211122221221211122112212211122222112112221111111111111111111111", "positions_angstrom": [[9.99, 1.163, 5.592], [7.034, 0.87, 11.366], [5.428, 9.254, 13.672], [6.334, 0.602, 7.382], [10.067, 8.43, 9.562], [6.605, 3.998, 14.282], [7.488, 3.174, 15.42], [5.217, 9.873, 10.596], [8.33, 4.993, 8.084], [7.31, 4.896, 9.349], [0.098, 1.725, 9.508], [4.265, 8.613, 10.028], [7.791, 8.988, 10.616], [0.103, 3.105, 10.387], [10.016, 8.405, 7.973], [2.273, 7.023, 7.202], [2.165, 5.665, 6.304], [9.526, 8.762, 11.073], [5.89, 4.426, 8.668], [10.462, 2.546, 6.381], [2.137, 4.033, 8.373], [7.879, 7.685, 6.159], [3.27, 3.594, 11.771], [8.198, 4.75, 6.468], [9.816, 9.944, 7.472], [5.176, 10.099, 6.83], [4.969, 8.501, 7.052], [7.59, 0.715, 6.363], [8.664, 0.969, 11.602], [7.054, 6.186, 10.199], [8.616, 7.689, 7.596], [9.203, 10.124, 12.287], [9.338, 3.581, 11.3], [0.909, 5.319, 12.088], [2.608, 6.528, 8.727], [8.026, 3.829, 10.403], [9.007, 10.452, 6.147], [4.467, 3.678, 12.904], [3.482, 4.664, 10.564], [6.764, 10.166, 10.261], [0.695, 9.058, 11.561], [3.49, 7.952, 6.607], [5.134, 4.654, 14.021], [9.182, 7.508, 12.037], [9.232, 0.995, 10.063], [6.809, 9.777, 16.078], [8.546, 9.016, 5.395], [9.879, 4.763, 12.282], [6.987, 0.029, 8.747], [0.841, 7.789, 7.251], [8.214, 6.169, 5.625], [1.482, 3.083, 6.02], [4.404, 7.557, 11.211], [6.116, 8.728, 15.057], [6.249, 7.796, 6.314], [5.566, 3.624, 7.269], [2.339, 5.171, 9.534], [2.175, 2.941, 16.457], [1.27, 0.728, 10.019], [2.477, 4.132, 6.788], [10.492, 2.224, 7.964], [7.996, 1.691, 15.036], [5.164, 6.139, 13.481], [2.775, 9.184, 9.77], [1.257, 6.437, 13.187], [5.664, 2.043, 7.582], [4.088, 3.887, 6.641], [4.992, 8.235, 8.641], [1.885, 9.978, 10.901], [6.736, 4.058, 6.221], [1.112, 5.616, 10.517], [9.41, 3.754, 6.038], [4.065, 0.604, 22.315], [1.059, 2.207, 17.938], [2.652, 5.861, 22.8], [4.912, 7.806, 15.787], [4.327, 1.709, 18.246], [9.273, 2.362, 24.279], [9.275, 9.358, 24.28], [2.003, 6.212, 16.707], [1.537, 0.611, 22.514], [6.788, 4.112, 22.515], [1.215, 9.362, 24.326], [1.593, 5.961, 18.839], [10.569, 0.61, 23.907], [8.102, 2.194, 20.676], [2.724, 5.899, 20.615], [2.653, 9.361, 22.8], [5.806, 3.797, 19.872], [9.274, 5.862, 24.282], [8.202, 4.047, 18.723], [9.611, 4.007, 20.076], [3.444, 4.756, 18.33], [2.661, 9.327, 20.687], [8.16, 5.783, 20.762], [8.357, 0.498, 18.43], [4.176, 8.007, 20.177], [3.961, 4.265, 20.205], [9.316, 7.605, 22.322], [4.023, 9.359, 24.273], [9.317, 0.606, 22.324], [1.214, 2.362, 24.328], [4.17, 2.687, 16.424], [8.654, 9.284, 20.618], [8.577, 0.312, 16.409], [6.789, 0.613, 22.514], [4.063, 4.108, 22.316], [1.535, 4.111, 22.512], [5.316, 7.611, 23.901], [0.428, 7.695, 18.776], [7.905, 9.362, 22.807], [2.651, 2.362, 22.799], [10.202, 1.567, 16.818], [6.462, 2.361, 24.328], [5.955, 5.756, 17.439], [1.949, 0.403, 18.452], [10.602, 2.13, 19.852], [5.316, 0.61, 23.9], [10.569, 4.11, 23.906], [4.104, 6.274, 16.899], [0.564, 4.213, 18.379], [1.538, 7.61, 22.514], [6.79, 7.612, 22.516], [6.808, 5.519, 19.254], [5.316, 4.111, 23.901], [6.463, 5.86, 24.329], [1.896, 4.07, 12.564], [9.265, 0.671, 20.224], [10.608, 5.741, 20.303], [7.903, 2.362, 22.806], [4.021, 2.359, 24.27], [4.023, 5.862, 24.271], [1.216, 5.86, 24.326], [10.568, 7.61, 23.906], [4.996, 9.766, 19.696], [9.368, 7.419, 20.085], [4.065, 7.607, 22.315], [5.266, 6.31, 20.212], [8.098, 7.07, 18.596], [9.314, 4.109, 22.324], [7.904, 5.862, 22.808], [6.463, 9.363, 24.328], [3.44, 0.558, 19.83], [3.014, 2.45, 20.582], [3.329, 7.54, 18.403], [8.995, 2.356, 12.334], [8.04, 6.434, 16.306], [6.596, 2.015, 18.745], [9.798, 9.369, 16.059], [0.682, 4.696, 15.351], [2.881, 10.09, 12.187], [6.356, 2.931, 16.624], [3.337, 7.918, 13.353], [1.454, 8.926, 17.04], [4.253, 4.628, 15.433], [10.091, 6.574, 15.477], [1.881, 8.758, 14.856], [7.368, 7.773, 14.526], [3.353, 2.093, 11.332], [4.715, 0.967, 12.776], [6.764, 7.261, 12.083], [4.296, 1.514, 14.987], [10.271, 8.331, 13.952], [8.718, 4.175, 15.756]]}, "notes_on_the_results": {"known_limit": "Where our DFT code holds a lanthanide's 4f shell in the core, it uses pslibrary's PAW files with an added f projector. That projector was set by agreement with VASP, so a repeat in VASP isn't wholly independent. "}, "run_times": ["melt and quench of 2 cells with the learned potential PET-MAD, 64 runs (164 atoms): 2,612 to 6,873 s each on 4 vCPUs (AMD EPYC, Intel Xeon).", "r²SCAN relaxation in our DFT code, 126 runs (164 atoms): 172 to 1,145 s each on 16 vCPUs (AMD EPYC, Intel Xeon).", "HSE06 single point in our DFT code, 4 runs (164 atoms): 485 to 807 s each on 16 vCPUs (AMD EPYC, Intel Xeon)."]}